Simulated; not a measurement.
{"formula": "Ta", "space_group": "Im-3m", "property": "relaxed structure and formation energy", "method": {"name": "r²SCAN", "program": "dft", "known_error": "On elements in our tests, it missed measured volumes by 1.5% on average."}, "notes": ["A learned potential took the relaxation's first steps, and DFT finished it. No distortion of lower symmetry was looked for, except any that an order of spins or orbitals brings, so the crystal may be unstable against one.", "The values with spin–orbit coupling rest on a further run, with no atom moved. All the others leave it out.", "The hull is built from a list of measured and predicted phases of these elements, in the same method. Most of those were relaxed by a learned potential and then loosely by DFT, which in a few left the potential's cell as it was.", "In our tests the cohesive energies of 22 transition metals missed by 0.4 eV per atom on average, and a compound carries its elements' errors in proportion.", "The states at the Fermi level are averaged over about 0.1 eV.", "The formation energy is relative to bcc Ta.", "A real form can lie above another if it is made at high pressure or temperature. DFT can also misrank two forms, as r²SCAN puts rutile above anatase, and hcp Co above bcc."], "values": {"formation_energy_eV_per_atom": -0.001, "energy_above_hull_meV_per_atom": 9, "cohesive_energy_eV_per_atom": 7.96, "band_gap_eV": 0.0, "states_at_fermi_level_per_eV_per_atom": 1.23, "unenhanced_sommerfeld_coefficient_mJ_per_K2_per_mol_of_atoms": 2.89, "density_g_per_cm3": 16.65, "volume_Å3_per_atom": 18.05, "magnetic_order": "none", "formation_energy_with_spin_orbit_eV_per_atom": -0.001, "band_gap_with_spin_orbit_eV": 0.0, "states_at_fermi_level_with_spin_orbit_per_eV_per_atom": 1.26, "dimensions_of_bonding": 3, "is_polar": false, "nearest_neighbours_Å": {"Ta–Ta": 2.86}, "neighbours": {"Ta": "14 Ta (8 at 2.86 and 6 at 3.30 Å)"}}, "measured": ["Measured at an unlisted temperature: a = 3.303 Å (Mueller, Scripta Metallurgica, 1977; COD 1541266). The relaxed volume is 0.2% larger.", "The measured cohesive energy is 8.11 eV per atom, with the zero-point energy taken out (quoted by Jana and Śmiga, arXiv:2611.38481, 2026).", "The measured positron lifetime in the perfect crystal is 120 ps, on a high-purity foil (Hautojarvi et al., Physical Review B, 1985).", "The measured positron lifetime in a vacancy of Ta is 203 ps, at 77 K, on an electron-irradiated pure sample (Hautojarvi et al., Physical Review B, 1985).", "The measured bulk modulus is 196 GPa, at 25 °C, by ultrasonic pulse superposition, on a single crystal (Katahara, thesis, 1977).", "The measured slope of the bulk modulus with pressure is 3.83, by ultrasound up to 0.5 GPa (quoted by Dewaele et al., arXiv:cond-mat/0403080, 2004).", "The measured isotropic shear modulus is 68.8 GPa, at room temperature, by ultrasonic interferometry, on a polycrystal (Li et al., Annual Report, DoE/NNSA Grant DEFG5206NA2621, 2008).", "The measured isotropic Poisson's ratio is 0.34, at room temperature (quoted by Wikipedia).", "The measured hardness is 0.932 GPa, a Vickers hardness (quoted by Temesi et al., Materials, 2024).", "The measured longitudinal speed of sound is 4.19 km/s, at room temperature (quoted by Akin et al., Journal of Applied Physics, 2019).", "The measured transverse speed of sound is 2.09 km/s (quoted by Marsh, LASL Shock Hugoniot Data, 1980).", "The measured Debye temperature is 256 K, from the heat capacity's T³ term, on a polycrystal (Klimczuk et al., arXiv:2306.10438, 2023).", "The measured melting point is 3290 K (quoted by Naplekov and Yanovsky, arXiv:2508.06308, 2025).", "The measured heat capacity is 25.4 J/(K·mol of atoms), at 298 K (quoted by the CRC Handbook of Chemistry and Physics, 2000).", "The measured standard entropy is 41.5 J/(K·mol of atoms), at 298 K (quoted by the CRC Handbook of Chemistry and Physics, 2000).", "The measured linear thermal expansion is 6.5 × 10⁻⁶/K, at 300 K (quoted by Cohen and Gülseren, arXiv:cond-mat/0006213, 2000).", "The measured Grüneisen parameter is 1.64, at 300 K (quoted by Cohen and Gülseren, arXiv:cond-mat/0006213, 2000).", "The measured resistivity is 12.6 μΩ cm, the value for large thicknesses, at 294 K, on a single-crystal film (Guan, thesis, 2013).", "The measured electron–phonon coupling is 0.78, by tunnelling (quoted by Savrasov and Savrasov, arXiv:cond-mat/9604124, 1996).", "The measured superconducting critical temperature is 4.47 K (quoted by Walter et al., arXiv:cond-mat/0309561, 2003).", "The measured Sommerfeld coefficient is 5.87 mJ/K² per mole of formula units (quoted by Krnel et al., Materials, 2022).", "The measured work function is 4.25 eV, on a polycrystal (quoted by Tran et al., arXiv:1902.07811, 2019).", "The measured work function is 4.1 eV, on the (100) face, on a single crystal (quoted by Tran et al., arXiv:1902.07811, 2019).", "The measured work function is 4.74 eV, on the (110) face, on a single crystal (quoted by Tran et al., arXiv:1902.07811, 2019).", "The measured work function is 4.45 eV, on the (211) face, on a single crystal (quoted by Tran et al., arXiv:1902.07811, 2019).", "The measured formation enthalpy of a vacancy is 2.9 eV, by positron annihilation (quoted from Kraftmakher's compilation).", "The measured elastic constants are C₁₁ = 266 GPa, C₁₂ = 160.9 GPa and C₄₄ = 82.5 GPa, at 25 °C, by ultrasonic pulse superposition, on a single crystal (Katahara, thesis, 1977).", "Zero-point motion, which a calculated cohesive energy leaves out, lowers the real one.", "Measured: Sommerfeld coefficient 6.2 mJ/(K²·mol of atoms).", "Measured: Sommerfeld coefficient 6.15 mJ/(K²·mol of atoms).", "Measured: Sommerfeld coefficient 5.94 mJ/(K²·mol of atoms) (low-temperature calorimetry).", "Measured: band gap 0 eV (a metal, no gap).", "Measured: cohesive energy 8.1 eV per atom (bcc).", "Measured: cohesive energy 8.1 eV per atom (0 K).", "Measured: density 16.6 g/cm³ (bulk).", "Measured: density 16.67 g/cm³ (bcc, 298 K).", "Measured: volume 18.06 Å³/atom (diffraction).", "Measured: volume 18.01 Å³/atom (diffraction)."], "structure": {"cell": {"a": 3.305}, "sites": [["Ta", "2a", 0, 0, 0]], "relaxed_in": "r²SCAN", "before_relaxation": {"source": "a measured one from the Crystallography Open Database", "space_group": "Im-3m", "cell": {"a": 3.303}, "sites": [["Ta", "2a", 0, 0, 0]]}}, "notes_on_the_results": {"notes": ["The crystal lies 9 meV per atom above another structure of this formula, a measured one (COD 2105715) in space group P-42_1m. That structure has a formation energy of −0.010 eV per atom and 18.4 Å³ per atom, and is listed with 30 atoms in its primitive cell. On its own mesh of k-points, that structure's gap is zero in r²SCAN.", "The relaxed crystal is itself among the listed phases, one from the Materials Project, and the Materials Project or the COD lists a sample in its space group.", "No lower state came from starting with parallel or opposed spins."]}, "run_times": {"relaxation_and_ground_state": ["r²SCAN single point, 7 runs: from 1 s (1 atom, 15×15×15 k-mesh, light settings) to 10 s (2 atoms, 2,048 k-points, spin-polarised, light settings) on 4 vCPUs (Intel Xeon), summing to 21 s.", "r²SCAN relaxation, 2 runs (1 atom, 4 steps): 5 s (17×17×17 k-mesh) and 7 s (23×23×23 k-mesh) on 4 vCPUs (Intel Xeon).", "r²SCAN single point with band energies (1 atom, 14×14×14 k-mesh, bands at 376 k-points): 2 s on 4 vCPUs (Intel Xeon).", "r²SCAN single point with density of states (1 atom, 20×20×20 k-mesh): 2 s on 4 vCPUs (Intel Xeon).", "r²SCAN+SOC single point with density of states (1 atom, 20×20×20 k-mesh): 8 s on 4 vCPUs (Intel Xeon).", "Together these used 3.0 vCPU-minutes."]}}